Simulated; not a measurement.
{"formula": "InSnTe", "space_group": "R-3m", "property": "spin–orbit splittings at the band edges", "method": {"name": "r²SCAN with spin–orbit coupling", "program": "dft", "known_error": "In our tests on 11 semiconductors with no atom heavier than tellurium, r²SCAN's split-off energies were typically 5% under the measured ones (in Carrier and Wei, arXiv:cond-mat/0403409), while its gaps are usually too narrow, and its spin splittings have had only one test against measurement (Sakano et al., arXiv:1205.3005)."}, "notes": ["The bands, and so the gap, were made self-consistent with spin–orbit coupling, with no atom moved."], "caution": "The crystal's structure or ground state is in some doubt; see the notes after the results.", "structure": {"cell": {"a": 4.45, "c": 37.613}, "sites": [["In", "6c", 0, 0, 0.2454], ["Sn", "6c", 0, 0, 0.3197], ["Te", "6c", 0, 0, 0.1224]], "relaxed_in": "r²SCAN+rVV10", "starting_structure": "a calculated one, made by putting other elements into a structure from the Materials Project or the Crystallography Open Database and relaxing it with the learned potential PET-OMat"}, "values": {"r²SCAN_gap_without_the_coupling_eV": 0.11, "r²SCAN_gap_with_the_coupling_eV": 0.0}, "ground_state": {"method": "r²SCAN+rVV10", "program": "dft", "energy_above_hull_meV_per_atom": 16, "magnetic_order": "none"}, "notes_on_the_results": {"notes": ["With the coupling any gap is under 0.05 eV in this functional, so there are no band edges to tell of.", "HSE06 with the coupling keeps a gap, of 0.20 eV.", "The remaining notes are on the crystal's structure and ground state.", "In r²SCAN+rVV10, a gap as narrow as this crystal's is often half the real one, or less."]}, "run_times": {"this_property": ["r²SCAN single point, 2 runs (6 atoms): 6 s (50 k-points) and 8 s (196 k-points) on 4 vCPUs (AMD EPYC).", "r²SCAN single point with band energies, 3 runs (6 atoms, 98 k-points): from 6 s (bands at 14 k-points) to 9 s (bands at 88 k-points) on 4 vCPUs (AMD EPYC), summing to 21 s.", "r²SCAN+SOC single point with band energies (6 atoms, 100 k-points, with a search for the band edges over many further k-points): 11 s on 16 vCPUs (AMD EPYC).", "Together these used 5.3 vCPU-minutes."]}}